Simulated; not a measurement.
{"formula": "MgVRh2", "space_group": "P4/mmm", "property": "relaxed structure and formation energy", "method": {"name": "r²SCAN", "program": "our DFT code", "known_error": "On magnetic metals in our tests, it missed measured formation enthalpies by 0.08 eV per atom and volumes by 2% on average. Its competing phases and elements may have used any of our builds. Put on one zero, their energies agreed within 0.13 meV per atom in nine of ten, but about one magnetic run in fifty ended in another state."}, "notes": ["A learned potential took the relaxation's first steps, and DFT finished it. No distortion of lower symmetry was looked for, except any that an order of spins or orbitals brings, so the crystal may be unstable against one.", "The hull is built from a list of measured and predicted phases of these elements, in the same method. Most of those were relaxed by a learned potential and then loosely by DFT, which in a few left the potential's cell as it was.", "In our tests the cohesive energies of 22 transition metals missed by 0.4 eV per atom on average, and a compound carries its elements' errors in proportion.", "The states at the Fermi level are averaged over about 0.1 eV.", "The formation energy is relative to hcp Mg, bcc V and fcc Rh.", "r²SCAN can give a metal moments that are too large, or that the real one lacks, and can choose the wrong order."], "caution": "Some of these results are doubtful; see the notes after them.", "structure": {"cell": {"a": 2.99, "c": 6.337}, "sites": [["Mg", "1a", 0, 0, 0], ["V", "1b", 0, 0, 0.5], ["Rh", "2h", 0.5, 0.5, 0.2646]], "relaxed_in": "r²SCAN", "before_relaxation": {"source": "a calculated one from the Alexandria database", "space_group": "P4/mmm", "cell": {"a": 2.94, "c": 6.736}, "sites": [["Mg", "1a", 0, 0, 0], ["V", "1b", 0, 0, 0.5], ["Rh", "2h", 0.5, 0.5, 0.2676]]}}, "values": {"formation_energy_eV_per_atom": -0.514, "energy_above_hull_meV_per_atom": 12, "cohesive_energy_eV_per_atom": 4.83, "band_gap_eV": 0.0, "states_at_fermi_level_per_eV_per_atom": 0.58, "unenhanced_sommerfeld_coefficient_mJ_per_K2_per_mol_of_atoms": 1.36, "density_g_per_cm3": 8.24, "volume_Å3_per_atom": 14.16, "magnetic_order": "antiferromagnetic", "kind_of_order_is_decided_in_this_method": true, "net_moment_μB_per_formula_unit": 0.0, "dimensions_of_bonding": 3, "is_polar": false, "nearest_neighbours_Å": {"V–Rh": 2.59, "Mg–Rh": 2.7}, "neighbours": {"Mg": "8 Rh at 2.70 Å and 4 Mg at 2.99 Å", "V": "8 Rh at 2.59 Å and 4 V at 2.99 Å", "Rh": "4 V at 2.59 Å, 4 Mg at 2.70 Å and 5 Rh (1 at 2.98 and 4 at 2.99 Å)"}, "shortest_distances_of_other_pairs_Å": {"Mg–V": 3.17}, "lowest_mixture_of_other_formulas": [{"formula": "Mg2VRh3", "space_group": "Cmmm", "share_of_atoms": 0.75, "formation_energy_eV_per_atom": -0.553, "structure_is_by_analogy": true}, {"formula": "VRh", "space_group": "Cmmm", "share_of_atoms": 0.25, "formation_energy_eV_per_atom": -0.442, "structure_is_from": "the Materials Project"}], "energy_above_that_mixture_meV_per_atom": 12}, "repeats": [{"of": "relaxation and ground state", "report": ["VASP relaxed MgVRh₂ again in r²SCAN, from our DFT code's structure but with its own starting spins, with VASP's own PAW files and energies of the elements. Our DFT code's values are in brackets.", "It has space group P4/mmm, with a = 2.990 Å (2.990 Å), c = 6.331 Å (6.337 Å), and no atom shifted by more than 0.003 Å within the cell.", "Formation energy: −0.521 eV per atom (−0.514).", "Volume: 14.15 Å³ per atom (14.16).", "Gap: 0.00 eV (0.00).", "Net moment: 0.00 μB per formula unit (0.00).", "Largest site moment: 1.02 μB (1.02).", "Magnetism: antiferromagnetic, with no net moment. Spins are opposed in 1/4 of the V–V pairs at 2.99 Å and in half at 4.23 Å. The spins form (100) layers 3.0 Å apart, two up and two down. The moments within atomic spheres, whose radii are about 0.4 of each atom's shortest bond and so grow with it, are V ±1.02; Rh ±0.12 and 0.00 μB.", "This is the lowest state found from nine collinear starts. On the structure to which parallel spins first relaxed, rougher runs with fewer k-points give the states these energies in meV per V, by the share of V–V pairs that are opposed: parallel, 0; none at 2.98 Å, none at 4.21 Å and all at 6.39 Å, +4.8; this order (1/4 at 2.98 Å, half at 4.21 Å and none at 6.39 Å), +22; half at 2.98 Å, half at 4.21 Å and all at 6.39 Å, +33; all at 2.98 Å, none at 4.21 Å and all at 6.39 Å (0.6 μB on V), +105. With each relaxed and with the full k-points, this state lies 6.5 meV per V below parallel spins. The list leaves out further states, from +55 up.", "Parallel spins gain 11.0 meV per V by a distortion that changes the crystal's symmetry, to which an opposed order led, and the comparison allows for that.", "This order strains the crystal by up to 0.3% and shifts atoms by up to 0.10 Å, which is averaged out in the structure above."], "run_times": {"this_calculation": ["The learned potential PET-OMat, finite-difference Hessian to precondition DFT's relaxation, 7 runs: from 8 s (4 atoms) to 10 s (16 atoms) on 4 vCPUs (AMD EPYC), summing to 63 s."]}}], "notes_on_the_results": {"notes": ["Another structure of this formula, one from Alexandria in space group P4/mmm too, with much the same sites, lies 7 meV per atom above the crystal.", "In its magnetic order, a distortion strains the crystal by up to 0.3% and shifts atoms by up to 0.10 Å, which is averaged out in the structure that is given."]}, "run_times": {"relaxation_and_ground_state": ["The learned potential PET-OMat, first guess at the structure, which DFT may not use (4 atoms): 9 s on 4 vCPUs (AMD EPYC).", "Our DFT code, r²SCAN single point, 11 runs: from 6 s (4 atoms, 144 k-points, spin-polarised) to 19 s (8 atoms, 400 k-points, spin-polarised, light settings) on 4 vCPUs (AMD EPYC), summing to 2.1 min.", "Our DFT code, r²SCAN single point, 6 runs (spin-polarised): from 10 s (8 atoms, 780 k-points) to 49 s (16 atoms, 1,024 k-points) on 16 vCPUs (AMD EPYC), summing to 1.9 min.", "Our DFT code, r²SCAN relaxation (4 atoms, 648 k-points, spin-polarised, 6 steps): 20 s on 4 vCPUs (AMD EPYC).", "Our DFT code, r²SCAN relaxation, 7 runs (spin-polarised): from 18 s (4 atoms, 3,584 k-points, 6 steps) to 86 s (16 atoms, 1,024 k-points, 4 steps) on 16 vCPUs (AMD EPYC), summing to 5.1 min.", "Our DFT code, r²SCAN single point with band energies (16 atoms, 1,024 k-points, bands at 190 k-points, spin-polarised): 69 s on 16 vCPUs (AMD EPYC).", "Together these used 2.4 vCPU-hours."]}}